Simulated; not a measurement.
{"formula": "CsGeBr2F", "space_group": "Cm", "property": "relaxed structure and formation energy", "method": {"name": "r²SCAN+rVV10", "program": "dft"}, "notes": ["A learned potential took the relaxation's first steps, and DFT finished it. No distortion of lower symmetry was looked for, except any that an order of spins or orbitals brings, so the crystal may be unstable against one.", "The hull is built from a list of measured and predicted phases of these elements, in the same method. Most of those were relaxed by a learned potential and then loosely by DFT, which in a few left the potential's cell as it was.", "The formation energy is relative to bcc Cs, diamond Ge, solid Br₂ and F₂ molecules.", "Our list of phases has no other structure of this formula, so none was compared.", "The gap of a halide in r²SCAN+rVV10 is typically 25 to 35% too narrow, by our tests."], "structure": {"cell": {"a": 8.199, "b": 8.002, "c": 4.772, "beta": 88.32}, "sites": [["Cs", "2a", 0, 0, 0], ["Ge", "2a", 0.4723, 0, 0.5136], ["Br", "4b", 0.2559, 0.2417, 0.4996], ["F", "2a", 0.4663, 0, 0.8924]], "relaxed_in": "r²SCAN+rVV10", "before_relaxation": {"source": "a calculated one, made by putting other elements into a structure from the Materials Project or the Crystallography Open Database and relaxing it with the learned potential PET-OMat", "space_group": "Cm", "cell": {"a": 8.339, "b": 8.303, "c": 5.04, "beta": 91.11}, "sites": [["Cs", "2a", 0, 0, 0], ["Ge", "2a", 0.4691, 0, 0.5378], ["Br", "4b", 0.258, 0.2364, 0.4993], ["F", "2a", 0.4691, 0, 0.9038]]}}, "values": {"formation_energy_eV_per_atom": -1.683, "energy_above_hull_meV_per_atom": 63, "cohesive_energy_eV_per_atom": 3.42, "band_gap_eV": 2.15, "gap_is_direct": true, "least_direct_gap_eV": 2.15, "density_g_per_cm3": 4.08, "volume_Å3_per_atom": 31.29, "magnetic_order": "none", "dimensions_of_bonding": 3, "is_polar": true, "nearest_neighbours_Å": {"Ge–F": 1.81, "Ge–Br": 2.63, "Cs–Br": 3.68}, "neighbours": {"Cs": "8 Br at 3.68 to 3.78 Å and 1 F at 3.84 Å [2 more F at 4.04 Å]", "Ge": "1 F at 1.81 Å and 4 Br (2 at 2.63 and 2 at 3.11 Å) [1 more F at 2.97 Å]", "Br": "2 Ge at 2.63 and 3.11 Å (174° apart) and 4 Cs at 3.68 to 3.78 Å", "F": "1 Ge at 1.81 Å and 1 Cs at 3.84 Å"}, "lowest_mixture_of_other_formulas": [{"formula": "CsGeBr3", "space_group": "R3m", "share_of_atoms": 0.667, "formation_energy_eV_per_atom": -1.239, "structure_is_from": "the Materials Project"}, {"formula": "Cs2GeF6", "space_group": "P-3m1", "share_of_atoms": 0.3, "formation_energy_eV_per_atom": -3.067, "structure_is_by_analogy": true}, {"formula": "Ge", "share_of_atoms": 0.033}], "energy_above_that_mixture_meV_per_atom": 63}, "notes_on_the_results": {"notes": ["Through its 4 Br and 1 F, Ge shares corners with 4 Ge (Ge–Br–Ge 174°). That count leaves out Cs.", "The Cs₂GeF₆ in the mixture lies 5 meV per atom below a measured form, which is in space group Fm-3m (COD 1010286).", "No moments survive from a start with parallel spins.", "The band gap is direct, at the zone-boundary point k = (1, 0, 0.5). Here k is in the reciprocal axes of the conventional cell."], "on_the_method": {"known_error": "On compounds with a large volume per atom in our tests, it missed measured formation enthalpies by 0.06 eV per atom and volumes by 1.7% on average. Its competing phases and elements may have used any of our builds. Put on one zero, their energies agreed within 0.13 meV per atom in nine of ten, but about one magnetic run in fifty ended in another state."}}, "run_times": {"relaxation_and_ground_state": ["r²SCAN+rVV10 single point, 2 runs (5 atoms): 17 s (250 k-points) and 20 s (54 k-points, spin-polarised) on 4 vCPUs (Intel Xeon).", "r²SCAN+rVV10 relaxation (5 atoms, 54 k-points, 7 steps): 28 s on 4 vCPUs (Intel Xeon).", "r²SCAN+rVV10 single point with band energies, 2 runs (5 atoms, 54 k-points): 11 s (bands at 18 k-points) and 29 s (bands at 121 k-points) on 4 vCPUs (Intel Xeon).", "Together these used 7.0 vCPU-minutes."]}}